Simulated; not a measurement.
{"formula": "K10O3I4", "space_group": "I4/mmm", "property": "band gap", "method": {"name": "HSE06, without phonons or spin–orbit coupling, but for the values that name the coupling", "program": "dft", "known_error": "In our tests on 150 semiconductors to which it gave 1 to 4 eV, HSE06 missed the measured gap by 0.3 eV on average, and was up to about 1 eV too narrow in ionic ones."}, "notes": ["The change that spin–orbit coupling makes to the gap is from HSE06 made self-consistent with it."], "structure": {"cell": {"a": 5.239, "c": 38.269}, "sites": [["K", "4c", 0, 0.5, 0], ["K", "4e", 0, 0, 0.0687], ["K", "4e", 0, 0, 0.2042], ["K", "8g", 0, 0.5, 0.1369], ["O", "2a", 0, 0, 0], ["O", "4e", 0, 0, 0.1377], ["I", "4e", 0, 0, 0.297], ["I", "4e", 0, 0, 0.4318]], "relaxed_in": "r²SCAN+rVV10", "starting_structure": "a calculated one from the Alexandria database"}, "values": {"band_gap_eV": 2.43, "gap_type": "direct", "valence_top_at": "Γ", "conduction_bottom_at": "Γ", "least_direct_gap_eV": 2.43, "band_gap_with_spin_orbit_eV": 2.41, "least_direct_gap_with_spin_orbit_eV": 2.41}, "ground_state": {"method": "r²SCAN+rVV10", "program": "dft", "energy_above_hull_meV_per_atom": 0, "band_gap_eV": 1.63, "band_gap_with_spin_orbit_eV": 1.63, "magnetic_order": "none"}, "run_times": {"this_property": ["HSE06 single point with band energies (17 atoms, 25 k-points, bands at 4 k-points): 18 s on 16 vCPUs (AMD EPYC).", "HSE06 single point (17 atoms, 25 k-points): 22 s on 16 vCPUs (Intel Xeon).", "HSE06+SOC single point (17 atoms, 25 k-points): 79 s on 32 vCPUs (Intel Xeon).", "Together these used 53 vCPU-minutes."]}}